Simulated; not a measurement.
{"material": "amorphous SiO₂/largely crystalline HfO₂ with an oxide layer of 50% Sc and 50% W", "family": "dipole layers between amorphous silica and largely crystalline hafnia", "design": {"dopant": "W", "codopant": "Sc", "share": 50}, "added_cations_1e14_per_cm2": {"Sc": 3.63, "W": 3.63}, "method": "Learned potentials made this structure. NEP89 quenched the two films, and PET-MAD relaxed them, and then, with every mass set to 25 u, melted the middle of the stack at 5000 K, held it at 3200 K for 4.5 ps, cooled it to 1400 K in 9 ps and then to 100 K, and relaxed it. r²SCAN at 500 eV (PAW, Γ point, dipole correction) then relaxed it for up to 12 steps, towards 0.12 eV/Å. Atoms tagged 0 stayed where the potentials put them, and those tagged 2 moved as one body. The undoped stacks' and crystalline oxides' values were calculated beforehand in the DFT code, with the same PAW files. A threshold shift is the vacuum step of a blank, which is the same stack with a layer of HfO₂, less this stack's.", "check_against_measurements": "This method missed its check: for six elements, differences between mean shifts were 0.32 V off, where 0.25 was allowed and predicting no change gives 0.44. That supports a large change's direction, and not its size. The other quantities are unchecked. Measured with Sc alone, in other stacks: −0.05 V for a whole film of its oxide, with fixed charge taken out (Adachi et al., ECS Transactions 11(4), 157, 2007). No measured shift was compared for W.", "limits": "There is no silicon channel, gate metal or fixed charge, and the layer was put at the interface by hand. The potentials have no explicit long-range electrostatics. PET-MAD's energies favour large dipoles more than r²SCAN's do, so it probably exaggerates differences between layers. The slab's free faces can set its gap. The melt's height is fixed by an assumed volume for each oxide, which the added thickness mostly repeats.", "note": "This is one small glass. Its step scatters from glass to glass by 0.6 to 1.2 V, depending on the layer, so only the mean of many is a prediction. A state's shares are as the DFT code divides it among the atoms, and another division would give other shares.", "zero_of_the_shifts": "The blank only adds HfO₂ to HfO₂, which should shift nothing, yet its vacuum step lies 0.26 ± 0.05 V from that of the stack with no layer, for an unknown cause. So the zero of these shifts is unsure by about that much, and those from the blank were mostly more negative than the measured ones. This layer's mean shift is negative from the blank and positive from the stack with no layer, so the calculation doesn't show which way it moves a threshold.", "threshold_shift_of_all_cells_V": {"mean": -0.121, "standard_error": 0.074, "cells": 128, "mean_from_the_stack_with_no_layer": 0.144}, "r2SCAN": {"vacuum_step_hafnia_less_silica_eV": -1.407, "slab_gap_eV": 3.255, "highest_filled_state_shares": {"O": 0.92, "Si": 0.0, "Hf": 0.02, "W": 0.0, "Sc": 0.05}, "lowest_empty_state_shares": {"O": 0.4, "Si": 0.0, "Hf": 0.02, "W": 0.55, "Sc": 0.03}, "threshold_shift_V": 0.523, "largest_force_left_eV_per_angstrom": 0.231, "dopants": {"Sc": {"effective_coordination_number": 4.77, "oxygen_bond_angstrom": 2.076, "share_of_its_oxygens_on_Si": 0.0, "share_of_its_oxygens_on_Hf": 0.63}, "W": {"effective_coordination_number": 4.15, "oxygen_bond_angstrom": 1.801, "share_of_its_oxygens_on_Si": 0.0, "share_of_its_oxygens_on_Hf": 0.31}}, "Si_O_Si_bridges": 48, "oxygens_on_one_Si": 0, "O_O_bonds": 0}, "structure_from_the_learned_potentials": {"cell_angstrom": [10.5, 10.5, 30.0], "elements": "O Si O O O O Si O O O Si O O Si O O Si Si Si O O Si O O O Si Si O Si O O O Si O O Si Si O O Si O Si O Si O O O O Si Si O O Si O O Si O O Si O O O O O O O Si O O O Si O O O Hf O O O O O Hf O O Hf O O Hf O O O Hf O O O Hf O O O Hf O Hf O O O O O O O O O O O Hf O O Hf Hf Hf O O Hf O O Hf Hf Hf Hf Hf Hf Hf O O O Hf Hf Hf O O O O O O Hf O O O O W O O Sc Sc O W O W O O Sc O Sc O O O O O O W O O", "tags": "01001000101100110111010010110011010010011000100000010010000101110110111111221222111211221221211221211122211212222211212222212122211111112111121211111111111111111111111111", "positions_angstrom": [[7.891, 5.193, 6.475], [9.345, 1.784, 10.54], [6.822, 0.282, 8.205], [1.609, 0.13, 8.155], [1.86, 1.574, 10.443], [0.536, 1.276, 6.034], [8.693, 3.921, 7.139], [8.406, 7.182, 8.176], [3.499, 8.999, 12.127], [0.491, 7.145, 8.068], [8.829, 4.679, 10.253], [7.818, 1.708, 10.021], [2.058, 3.404, 5.525], [9.74, 7.282, 9.115], [9.691, 6.088, 10.258], [7.074, 8.924, 10.065], [4.563, 2.6, 8.414], [2.376, 7.972, 11.563], [3.282, 5.09, 11.584], [7.31, 4.995, 10.751], [5.439, 8.671, 7.908], [9.969, 9.336, 11.334], [3.94, 5.146, 5.386], [1.858, 6.798, 5.796], [3.044, 5.205, 9.985], [4.308, 0.776, 6.085], [6.04, 5.958, 11.094], [0.908, 8.682, 11.804], [6.03, 9.64, 9.058], [7.02, 7.79, 6.002], [6.028, 9.766, 12.316], [3.938, 1.094, 12.044], [7.302, 1.797, 8.471], [9.834, 8.739, 9.82], [4.41, 7.724, 5.64], [0.564, 7.515, 6.472], [7.102, 8.7, 11.68], [9.622, 7.086, 5.844], [4.414, 2.258, 5.336], [3.169, 2.22, 11.166], [9.831, 0.494, 11.442], [1.221, 1.483, 8.958], [6.127, 2.892, 8.511], [3.434, 6.524, 6.122], [4.883, 5.164, 11.932], [3.928, 3.719, 7.459], [5.436, 10.142, 5.728], [4.317, 1.161, 7.676], [8.194, 6.815, 6.596], [3.628, 3.622, 5.87], [8.135, 2.38, 7.187], [2.545, 6.434, 12.223], [0.884, 2.815, 6.454], [3.536, 6.479, 7.732], [10.135, 1.545, 9.155], [1.424, 10.497, 6.533], [8.848, 4.271, 8.7], [2.868, 0.084, 5.797], [5.616, 8.594, 6.291], [9.48, 3.366, 11.05], [0.703, 9.109, 6.215], [6.605, 7.189, 11.98], [2.802, 3.582, 12.022], [4.824, 10.156, 10.036], [10.112, 3.799, 6.366], [4.085, 2.658, 9.928], [3.666, 6.552, 9.31], [1.507, 2.741, 7.97], [5.243, 6.56, 9.787], [8.648, 8.845, 12.171], [4.568, 10.129, 11.66], [2.787, 7.763, 9.983], [4.09, 7.052, 15.281], [1.415, 1.034, 18.73], [10.159, 0.605, 23.134], [8.411, 9.988, 22.848], [6.652, 8.694, 20.762], [6.659, 9.666, 24.659], [8.41, 7.265, 22.656], [8.407, 2.015, 22.648], [10.163, 4.957, 19.387], [8.384, 8.756, 18.785], [6.702, 3.378, 20.692], [4.908, 8.519, 24.237], [10.112, 6.143, 21.045], [10.22, 0.837, 20.897], [1.408, 8.521, 24.24], [1.408, 4.742, 22.85], [3.085, 3.379, 20.603], [4.908, 9.99, 22.845], [8.408, 3.266, 24.234], [6.634, 6.122, 20.974], [8.409, 4.74, 22.848], [1.373, 6.117, 19.225], [8.353, 7.577, 20.589], [3.16, 1.974, 24.604], [3.163, 7.225, 24.612], [10.442, 9.516, 17.084], [6.658, 5.854, 23.139], [10.109, 5.287, 17.27], [10.041, 10.009, 19.196], [1.389, 3.615, 18.689], [4.906, 4.741, 22.849], [6.655, 7.226, 24.607], [6.658, 1.974, 24.602], [9.077, 7.022, 15.466], [8.43, 3.636, 18.881], [4.905, 7.266, 22.652], [3.261, 6.13, 20.943], [4.906, 2.015, 22.648], [10.155, 1.973, 24.607], [1.408, 9.99, 22.847], [3.158, 0.605, 23.133], [1.405, 7.268, 22.658], [3.064, 0.856, 20.945], [8.404, 2.196, 20.49], [8.41, 8.518, 24.238], [3.22, 4.979, 19.212], [3.157, 9.667, 24.66], [1.405, 2.018, 22.65], [4.907, 3.266, 24.234], [10.16, 9.665, 24.663], [10.156, 7.223, 24.616], [1.402, 7.58, 20.597], [10.158, 5.856, 23.142], [1.408, 2.213, 20.492], [1.407, 3.268, 24.236], [6.66, 0.603, 23.132], [3.157, 5.856, 23.141], [4.468, 7.512, 17.126], [10.067, 8.662, 20.748], [10.029, 2.37, 17.019], [6.675, 0.894, 20.989], [6.651, 4.879, 19.263], [4.941, 7.567, 20.581], [4.923, 2.298, 20.477], [6.658, 4.414, 24.662], [3.018, 9.176, 17.09], [7.127, 5.19, 17.219], [10.212, 3.386, 20.679], [8.392, 0.816, 19.023], [10.158, 4.413, 24.664], [3.202, 10.074, 19.331], [3.156, 4.414, 24.664], [1.363, 8.876, 14.729], [6.332, 7.978, 16.848], [4.937, 3.782, 18.965], [1.29, 2.497, 17.101], [4.615, 1.029, 15.116], [3.204, 8.673, 20.842], [7.961, 7.151, 17.24], [3.083, 5.444, 15.324], [8.447, 6.206, 19.117], [10.114, 5.581, 15.498], [4.408, 3.831, 15.139], [4.765, 2.392, 16.126], [3.333, 2.292, 17.262], [1.133, 5.956, 14.656], [8.152, 3.527, 16.821], [1.414, 9.043, 19.187], [6.632, 10.149, 19.333], [1.558, 3.784, 15.944], [5.0, 6.322, 18.95], [4.813, 8.868, 18.915], [4.907, 0.879, 19.062], [1.565, 0.987, 15.862], [9.116, 4.2, 14.975], [1.485, 9.705, 16.2], [3.236, 5.711, 17.282], [6.51, 2.4, 16.676]]}, "structure_after_r2SCAN": {"cell_angstrom": [10.5, 10.5, 30.0], "elements": "O Si O O O O Si O O O Si O O Si O O Si Si Si O O Si O O O Si Si O Si O O O Si O O Si Si O O Si O Si O Si O O O O Si Si O O Si O O Si O O Si O O O O O O O Si O O O Si O O O Hf O O O O O Hf O O Hf O O Hf O O O Hf O O O Hf O O O Hf O Hf O O O O O O O O O O O Hf O O Hf Hf Hf O O Hf O O Hf Hf Hf Hf Hf Hf Hf O O O Hf Hf Hf O O O O O O Hf O O O O W O O Sc Sc O W O W O O Sc O Sc O O O O O O W O O", "tags": "01001000101100110111010010110011010010011000100000010010000101110110111111221222111211221221211221211122211212222211212222212122211111112111121211111111111111111111111111", "positions_angstrom": [[7.891, 5.193, 6.475], [9.343, 1.8, 10.53], [6.822, 0.282, 8.205], [1.609, 0.13, 8.155], [1.863, 1.566, 10.441], [0.536, 1.276, 6.034], [8.693, 3.921, 7.139], [8.406, 7.182, 8.176], [3.575, 8.973, 12.064], [0.491, 7.145, 8.068], [8.822, 4.687, 10.248], [7.817, 1.728, 10.018], [2.058, 3.404, 5.525], [9.74, 7.282, 9.115], [9.685, 6.093, 10.259], [7.077, 8.92, 10.057], [4.563, 2.6, 8.414], [2.395, 8.002, 11.549], [3.276, 5.09, 11.662], [7.302, 5.002, 10.75], [5.439, 8.671, 7.908], [9.992, 9.351, 11.337], [3.94, 5.146, 5.386], [1.858, 6.798, 5.796], [3.036, 5.229, 10.058], [4.308, 0.776, 6.085], [6.038, 5.969, 11.096], [0.953, 8.729, 11.78], [6.03, 9.64, 9.058], [7.02, 7.79, 6.002], [6.063, 9.805, 12.301], [3.967, 1.094, 12.019], [7.302, 1.797, 8.471], [9.847, 8.735, 9.827], [4.41, 7.724, 5.64], [0.564, 7.515, 6.472], [7.114, 8.716, 11.67], [9.622, 7.086, 5.844], [4.414, 2.258, 5.336], [3.171, 2.216, 11.161], [9.813, 0.5, 11.414], [1.221, 1.483, 8.958], [6.127, 2.892, 8.511], [3.434, 6.524, 6.122], [4.877, 5.213, 11.961], [3.928, 3.719, 7.459], [5.436, 10.142, 5.728], [4.317, 1.161, 7.676], [8.194, 6.815, 6.596], [3.628, 3.622, 5.87], [8.135, 2.38, 7.187], [2.462, 6.456, 12.291], [0.884, 2.815, 6.454], [3.536, 6.479, 7.732], [10.133, 1.562, 9.146], [1.424, 10.497, 6.533], [8.848, 4.271, 8.7], [2.868, 0.084, 5.797], [5.616, 8.594, 6.291], [9.477, 3.379, 11.048], [0.703, 9.109, 6.215], [6.606, 7.207, 11.973], [2.793, 3.568, 12.01], [4.831, 10.168, 10.018], [10.112, 3.799, 6.366], [4.08, 2.669, 9.924], [3.666, 6.531, 9.314], [1.507, 2.741, 7.97], [5.246, 6.543, 9.778], [8.665, 8.828, 12.144], [4.6, 10.145, 11.637], [2.789, 7.742, 9.982], [2.679, 8.122, 14.751], [0.189, 2.071, 18.199], [8.89, 1.629, 22.608], [7.142, 11.012, 22.321], [5.366, 9.722, 20.236], [5.39, 10.69, 24.133], [7.141, 8.289, 22.129], [7.138, 3.039, 22.122], [8.889, 5.984, 18.853], [7.089, 9.777, 18.267], [5.442, 4.407, 20.177], [3.639, 9.543, 23.71], [8.842, 7.17, 20.512], [8.956, 1.863, 20.361], [0.139, 9.545, 23.714], [0.139, 5.766, 22.324], [1.81, 4.409, 20.072], [3.639, 11.013, 22.318], [7.139, 4.29, 23.708], [5.364, 7.148, 20.442], [7.14, 5.764, 22.321], [0.104, 7.155, 18.689], [7.069, 8.592, 20.066], [1.891, 2.998, 24.077], [1.894, 8.249, 24.086], [9.146, 10.532, 16.585], [5.39, 6.878, 22.612], [8.848, 6.302, 16.721], [8.744, 11.018, 18.681], [0.097, 4.653, 18.169], [3.637, 5.765, 22.322], [5.386, 8.25, 24.081], [5.389, 2.998, 24.075], [7.759, 8.014, 14.955], [7.165, 4.664, 18.371], [3.636, 8.29, 22.126], [1.989, 7.154, 20.412], [3.637, 3.039, 22.121], [8.886, 2.996, 24.08], [0.139, 11.014, 22.321], [1.889, 1.629, 22.606], [0.136, 8.292, 22.131], [1.795, 1.885, 20.429], [7.14, 3.226, 19.966], [7.141, 9.542, 23.712], [1.956, 5.998, 18.673], [1.888, 10.691, 24.134], [0.136, 3.041, 22.124], [3.638, 4.29, 23.707], [8.891, 10.689, 24.137], [8.887, 8.247, 24.09], [0.123, 8.601, 20.076], [8.889, 6.88, 22.615], [0.143, 3.244, 19.975], [0.138, 4.292, 23.71], [5.391, 1.627, 22.606], [1.888, 6.88, 22.614], [3.148, 8.515, 16.594], [8.775, 9.69, 20.234], [8.76, 3.376, 16.551], [5.397, 1.924, 20.459], [5.384, 5.893, 18.74], [3.66, 8.588, 20.052], [3.658, 3.324, 19.959], [5.389, 5.438, 24.135], [1.687, 10.182, 16.572], [5.867, 6.197, 16.697], [8.95, 4.423, 20.156], [7.11, 1.835, 18.512], [8.889, 5.437, 24.137], [1.913, 11.101, 18.819], [1.887, 5.438, 24.137], [0.014, 9.931, 14.19], [5.012, 8.965, 16.304], [3.678, 4.8, 18.461], [0.019, 3.524, 16.596], [3.328, 2.011, 14.739], [1.932, 9.705, 20.327], [6.653, 8.162, 16.707], [1.812, 6.428, 14.734], [7.179, 7.23, 18.588], [8.84, 6.599, 14.951], [3.195, 4.807, 14.608], [3.507, 3.419, 15.684], [2.053, 3.394, 16.795], [-0.137, 6.993, 14.126], [6.914, 4.541, 16.3], [0.125, 10.067, 18.687], [5.346, 11.169, 18.805], [0.252, 4.78, 15.387], [3.725, 7.338, 18.424], [3.516, 9.889, 18.378], [3.624, 1.91, 18.54], [0.281, 2.019, 15.352], [7.869, 5.201, 14.435], [0.169, 10.736, 15.674], [1.995, 6.684, 16.736], [5.251, 3.429, 16.241]]}, "run_times": ["melt and quench of 2 cells with the learned potential PET-MAD, 64 runs (170 atoms): 4,254 to 5,451 s each on 4 vCPUs (AMD EPYC).", "r²SCAN relaxation, 128 runs (170 atoms): 150 to 1,060 s each on 16 vCPUs (AMD EPYC, Intel Xeon).", "HSE06 single point, 4 runs (170 atoms): 448 to 1,343 s each on 16 vCPUs (AMD EPYC, Intel Xeon)."]}